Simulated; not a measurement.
{"material": "amorphous SiO₂/largely crystalline HfO₂ with an oxide layer of 75% Ta and 25% Be", "family": "dipole layers between amorphous silica and largely crystalline hafnia", "design": {"dopant": "Ta", "codopant": "Be", "share": 25}, "added_cations_1e14_per_cm2": {"Be": 1.81, "Ta": 5.44}, "method": "Learned potentials made this structure. NEP89 quenched the two films, and PET-MAD relaxed them, and then, with every mass set to 25 u, melted the middle of the stack at 5000 K, held it at 3200 K for 4.5 ps, cooled it to 1400 K in 9 ps and then to 100 K, and relaxed it. r²SCAN at 500 eV (PAW, Γ point, dipole correction) then relaxed it for up to 12 steps, towards 0.12 eV/Å. Atoms tagged 0 stayed where the potentials put them, and those tagged 2 moved as one body. The undoped stacks' and crystalline oxides' values were calculated beforehand in the DFT code, with the same PAW files. A threshold shift is the vacuum step of a blank, which is the same stack with a layer of HfO₂, less this stack's.", "check_against_measurements": "This method missed its check: for six elements, differences between mean shifts were 0.32 V off, where 0.25 was allowed and predicting no change gives 0.44. That supports a large change's direction, and not its size. The other quantities are unchecked. No measured shift was compared for Be.", "limits": "There is no silicon channel, gate metal or fixed charge, and the layer was put at the interface by hand. The potentials have no explicit long-range electrostatics. PET-MAD's energies favour large dipoles more than r²SCAN's do, so it probably exaggerates differences between layers. The slab's free faces can set its gap. The melt's height is fixed by an assumed volume for each oxide, which the added thickness mostly repeats.", "note": "This is one small glass. Its step scatters from glass to glass by 0.6 to 1.2 V, depending on the layer, so only the mean of many is a prediction. A state's shares are as the DFT code divides it among the atoms, and another division would give other shares.", "zero_of_the_shifts": "The blank only adds HfO₂ to HfO₂, which should shift nothing, yet its vacuum step lies 0.26 ± 0.05 V from that of the stack with no layer, for an unknown cause. So the zero of these shifts is unsure by about that much, and those from the blank were mostly more negative than the measured ones. This layer's mean shift is negative from the blank and positive from the stack with no layer, so the calculation doesn't show which way it moves a threshold.", "threshold_shift_of_all_cells_V": {"mean": -0.051, "standard_error": 0.069, "cells": 128, "mean_from_the_stack_with_no_layer": 0.214}, "r2SCAN": {"vacuum_step_hafnia_less_silica_eV": -2.943, "slab_gap_eV": 1.85, "highest_filled_state_shares": {"O": 0.92, "Si": 0.08, "Hf": 0.0, "Ta": 0.0, "Be": 0.0}, "lowest_empty_state_shares": {"O": 0.34, "Si": 0.01, "Hf": 0.09, "Ta": 0.56, "Be": 0.0}, "threshold_shift_V": 1.399, "largest_force_left_eV_per_angstrom": 0.142, "dopants": {"Be": {"effective_coordination_number": 2.83, "oxygen_bond_angstrom": 1.537, "share_of_its_oxygens_on_Si": 0.4, "share_of_its_oxygens_on_Hf": 0.2}, "Ta": {"effective_coordination_number": 4.99, "oxygen_bond_angstrom": 1.925, "share_of_its_oxygens_on_Si": 0.43, "share_of_its_oxygens_on_Hf": 0.43}}, "Si_O_Si_bridges": 39, "oxygens_on_one_Si": 17, "O_O_bonds": 0}, "structure_from_the_learned_potentials": {"cell_angstrom": [10.5, 10.5, 29.0], "elements": "O Si Si Si O O O Si O O O O O O O Si O O Si Si O O Si O O Si O O Si O Si O Si O Si O O O Si O O O O O Si Si O O O Si O O O O Si O O Si O O O O O Si O Si O Si Si Si O O O O O Hf O Hf O O Hf Hf Hf Hf Hf O O O Hf O O O O Hf O Hf O O O O O O O O O O O O O Hf O Hf Hf O Hf Hf O O O O Hf Hf O O O Hf O O Hf O Hf Hf Hf O O O Hf O O O O Hf O O O O Ta O Be O Ta O O O O Ta O O O Be O Ta O O O O Ta Ta O", "tags": "1110101001101010110001001000111010000111111011110110101010000101001110101111211111112121212222212212122212221221222111112111222111222211221221211111111111111111111111111", "positions_angstrom": [[10.193, 6.729, 12.286], [5.877, 8.673, 10.139], [0.218, 8.216, 11.838], [6.634, 8.382, 7.352], [1.764, 8.524, 11.426], [3.826, 2.789, 8.667], [6.461, 9.318, 11.462], [9.465, 2.589, 8.12], [0.504, 2.255, 7.656], [0.475, 5.698, 10.239], [9.863, 8.316, 10.467], [0.215, 10.23, 7.614], [5.923, 7.051, 10.09], [9.564, 5.928, 5.933], [4.238, 8.986, 10.126], [0.152, 10.073, 5.978], [8.465, 0.521, 12.02], [6.624, 5.067, 11.486], [8.408, 1.641, 5.683], [4.251, 2.934, 7.128], [5.741, 6.997, 7.354], [2.605, 7.04, 9.446], [5.97, 5.375, 7.275], [7.142, 5.053, 6.211], [5.168, 3.128, 10.833], [5.689, 0.572, 5.945], [8.088, 7.968, 6.809], [10.138, 7.206, 8.243], [1.612, 1.287, 11.403], [4.16, 0.494, 15.136], [6.808, 5.723, 10.035], [8.391, 1.663, 7.318], [3.698, 3.218, 10.198], [6.766, 9.087, 8.794], [2.854, 0.858, 5.991], [1.548, 0.157, 5.319], [4.211, 0.313, 5.275], [1.245, 0.712, 9.89], [9.759, 6.868, 9.722], [5.112, 3.773, 13.401], [2.775, 4.097, 15.188], [10.358, 9.074, 13.149], [2.937, 4.643, 10.29], [4.683, 4.481, 6.828], [6.147, 6.55, 15.29], [3.891, 7.409, 13.444], [3.794, 7.081, 11.88], [9.104, 2.308, 9.679], [3.076, 2.492, 6.066], [6.023, 3.687, 12.076], [1.704, 4.985, 7.852], [6.43, 4.784, 8.711], [8.366, 6.138, 9.881], [9.149, 4.119, 7.724], [0.114, 5.216, 11.905], [2.651, 0.53, 7.601], [1.409, 9.135, 15.214], [9.586, 7.378, 6.71], [9.504, 0.503, 5.285], [8.792, 3.213, 5.284], [6.974, 1.133, 5.094], [2.871, 2.215, 11.143], [6.045, 9.573, 6.44], [3.114, 7.937, 10.672], [5.433, 1.809, 6.982], [8.686, 4.574, 6.23], [2.075, 0.497, 12.815], [10.495, 8.482, 14.682], [2.034, 5.526, 9.244], [1.196, 0.878, 8.235], [7.283, 2.739, 12.379], [10.424, 8.464, 5.812], [8.579, 8.031, 20.303], [1.517, 5.861, 16.699], [1.516, 2.989, 20.205], [8.726, 6.669, 18.802], [10.247, 1.322, 22.09], [3.403, 3.757, 19.739], [4.917, 7.852, 20.228], [5.38, 4.796, 19.104], [4.933, 1.075, 17.537], [10.162, 3.832, 19.806], [10.307, 9.424, 19.688], [6.679, 9.15, 19.768], [6.747, 5.101, 23.479], [0.102, 5.647, 19.221], [4.998, 9.053, 23.843], [3.251, 2.549, 18.174], [4.998, 7.685, 22.373], [1.559, 0.1, 19.766], [3.243, 3.851, 21.893], [6.747, 6.569, 22.084], [10.25, 3.85, 21.896], [10.246, 5.1, 23.482], [3.245, 1.322, 22.088], [1.582, 1.321, 17.998], [4.994, 3.804, 23.844], [1.5, 9.05, 23.845], [6.776, 7.502, 18.499], [10.246, 6.57, 22.088], [3.017, 5.619, 19.149], [1.499, 3.803, 23.856], [1.496, 0.992, 23.905], [8.497, 0.996, 23.904], [6.112, 10.015, 16.93], [8.493, 6.248, 23.902], [6.754, 3.848, 21.896], [4.998, 0.994, 23.897], [4.979, 2.623, 20.346], [4.997, 2.435, 22.372], [6.754, 9.098, 21.89], [4.694, 4.091, 15.264], [1.496, 7.684, 22.37], [1.496, 6.246, 23.903], [8.498, 7.687, 22.371], [1.53, 6.831, 18.36], [10.264, 0.236, 18.051], [6.581, 10.194, 13.977], [6.946, 7.87, 15.601], [1.519, 8.063, 20.189], [10.247, 10.347, 23.476], [3.246, 9.384, 19.63], [8.266, 10.364, 19.324], [8.602, 2.475, 20.163], [3.249, 6.57, 22.088], [6.749, 10.35, 23.475], [10.249, 9.099, 21.889], [8.812, 6.088, 16.891], [6.744, 3.468, 19.73], [10.228, 4.217, 15.117], [1.496, 2.437, 22.379], [8.499, 2.439, 22.377], [3.246, 10.346, 23.475], [8.502, 3.804, 23.854], [9.228, 9.136, 15.442], [8.223, 4.949, 19.674], [3.246, 5.099, 23.48], [6.75, 1.321, 22.085], [10.272, 8.017, 18.263], [4.999, 6.247, 23.906], [8.5, 9.053, 23.846], [4.839, 6.628, 18.51], [3.246, 9.098, 21.888], [5.093, 10.342, 19.479], [3.166, 0.028, 17.814], [3.979, 9.004, 13.759], [8.687, 1.453, 18.086], [9.422, 4.178, 11.841], [7.25, 10.193, 12.347], [0.284, 1.978, 11.978], [7.442, 9.753, 15.617], [1.588, 1.276, 15.9], [6.702, 1.824, 18.505], [3.295, 7.948, 18.147], [8.179, 3.359, 17.222], [2.365, 0.159, 14.654], [0.051, 6.902, 14.808], [10.356, 2.646, 18.174], [5.276, 2.618, 16.313], [4.985, 10.068, 14.184], [1.281, 4.827, 12.912], [8.959, 2.249, 11.539], [5.131, 5.982, 16.468], [7.015, 5.157, 15.015], [8.253, 0.858, 16.372], [2.69, 6.744, 14.271], [8.63, 4.574, 15.937], [1.413, 5.416, 14.825], [5.251, 6.666, 13.967]]}, "structure_after_r2SCAN": {"cell_angstrom": [10.5, 10.5, 29.0], "elements": "O Si Si Si O O O Si O O O O O O O Si O O Si Si O O Si O O Si O O Si O Si O Si O Si O O O Si O O O O O Si Si O O O Si O O O O Si O O Si O O O O O Si O Si O Si Si Si O O O O O Hf O Hf O O Hf Hf Hf Hf Hf O O O Hf O O O O Hf O Hf O O O O O O O O O O O O O Hf O Hf Hf O Hf Hf O O O O Hf Hf O O O Hf O O Hf O Hf Hf Hf O O O Hf O O O O Hf O O O O Ta O Be O Ta O O O O Ta O O O Be O Ta O O O O Ta Ta O", "tags": "1110101001101010110001001000111010000111111011110110101010000101001110101111211111112121212222212212122212221221222111112111222111222211221221211111111111111111111111111", "positions_angstrom": [[10.23, 6.654, 12.35], [5.912, 8.668, 10.138], [0.274, 8.141, 11.886], [6.634, 8.382, 7.352], [1.822, 8.475, 11.505], [3.826, 2.789, 8.667], [6.495, 9.298, 11.471], [9.465, 2.589, 8.12], [0.504, 2.255, 7.656], [0.573, 5.723, 10.241], [9.914, 8.262, 10.527], [0.215, 10.23, 7.614], [6.006, 7.044, 10.126], [9.564, 5.928, 5.933], [4.285, 9.011, 10.136], [0.152, 10.073, 5.978], [8.641, 0.38, 11.821], [6.766, 4.95, 11.393], [8.408, 1.641, 5.683], [4.251, 2.934, 7.128], [5.741, 6.997, 7.354], [2.603, 7.161, 9.405], [5.97, 5.375, 7.275], [7.142, 5.053, 6.211], [5.158, 3.005, 10.89], [5.689, 0.572, 5.945], [8.088, 7.968, 6.809], [10.138, 7.206, 8.243], [1.741, 1.298, 11.382], [4.785, 0.434, 15.044], [6.884, 5.714, 9.998], [8.391, 1.663, 7.318], [3.745, 3.315, 10.166], [6.766, 9.087, 8.794], [2.854, 0.858, 5.991], [1.548, 0.157, 5.319], [4.211, 0.313, 5.275], [1.343, 0.701, 9.89], [9.831, 6.84, 9.721], [5.372, 3.88, 13.359], [3.077, 3.79, 15.024], [10.461, 9.019, 13.211], [3.241, 4.85, 10.177], [4.683, 4.481, 6.828], [6.732, 6.507, 14.872], [4.36, 7.333, 13.333], [3.896, 7.095, 11.829], [9.221, 2.318, 9.697], [3.076, 2.492, 6.066], [6.171, 3.593, 11.992], [1.761, 4.992, 7.854], [6.43, 4.784, 8.711], [8.446, 6.095, 9.876], [9.149, 4.119, 7.724], [0.277, 5.204, 11.868], [2.651, 0.53, 7.601], [1.9, 9.158, 15.019], [9.586, 7.378, 6.71], [9.504, 0.503, 5.285], [8.792, 3.213, 5.284], [6.974, 1.133, 5.094], [2.66, 2.55, 11.069], [6.045, 9.573, 6.44], [3.156, 7.968, 10.672], [5.433, 1.809, 6.982], [8.686, 4.574, 6.23], [2.54, 0.518, 12.653], [10.973, 8.452, 14.672], [2.173, 5.604, 9.179], [1.196, 0.878, 8.235], [7.407, 2.608, 12.31], [10.424, 8.464, 5.812], [9.254, 8.077, 19.912], [2.04, 5.651, 16.542], [2.199, 2.964, 19.741], [9.421, 6.684, 18.462], [10.934, 1.372, 21.69], [4.114, 3.796, 19.352], [5.593, 7.881, 19.831], [6.049, 4.793, 18.61], [5.54, 1.096, 17.193], [10.819, 3.866, 19.408], [10.958, 9.438, 19.318], [7.312, 9.222, 19.3], [7.434, 5.151, 23.078], [0.784, 5.705, 18.973], [5.685, 9.103, 23.443], [3.96, 2.59, 17.782], [5.685, 7.735, 21.972], [2.198, 0.121, 19.479], [3.929, 3.901, 21.492], [7.433, 6.619, 21.684], [10.937, 3.9, 21.495], [10.933, 5.15, 23.081], [3.931, 1.372, 21.687], [2.213, 1.399, 17.787], [5.68, 3.854, 23.443], [2.186, 9.1, 23.444], [7.459, 7.482, 18.156], [10.932, 6.62, 21.688], [3.734, 5.676, 18.845], [2.185, 3.853, 23.455], [2.182, 1.042, 23.505], [9.183, 1.046, 23.504], [6.86, 9.888, 16.91], [9.18, 6.298, 23.502], [7.44, 3.898, 21.495], [5.684, 1.044, 23.497], [5.682, 2.693, 19.948], [5.684, 2.485, 21.971], [7.441, 9.148, 21.489], [4.969, 4.107, 15.195], [2.183, 7.734, 21.969], [2.182, 6.296, 23.502], [9.184, 7.737, 21.97], [2.216, 6.834, 18.038], [10.938, 0.274, 17.721], [7.062, 10.07, 13.888], [7.53, 7.8, 15.322], [2.207, 8.075, 19.831], [10.933, 10.397, 23.075], [3.895, 9.397, 19.278], [8.974, 10.388, 19.003], [9.276, 2.493, 19.776], [3.935, 6.62, 21.688], [7.436, 10.4, 23.074], [10.936, 9.149, 21.488], [9.369, 6.028, 16.569], [7.442, 3.492, 19.239], [10.678, 4.139, 14.931], [2.183, 2.487, 21.979], [9.185, 2.489, 21.976], [3.932, 10.396, 23.074], [9.188, 3.854, 23.453], [9.804, 8.991, 15.657], [8.922, 4.986, 19.368], [3.932, 5.149, 23.079], [7.437, 1.371, 21.684], [10.976, 8.016, 17.908], [5.685, 6.297, 23.505], [9.187, 9.103, 23.445], [5.521, 6.667, 18.136], [3.933, 9.148, 21.487], [5.69, 10.385, 19.228], [3.785, 0.067, 17.544], [4.363, 8.929, 13.754], [9.325, 1.454, 17.752], [9.687, 4.053, 11.892], [7.459, 10.077, 12.258], [0.387, 1.718, 12.136], [8.046, 9.659, 15.475], [2.211, 1.25, 15.682], [7.325, 1.705, 18.2], [3.96, 7.964, 17.745], [8.63, 3.427, 17.189], [2.947, 0.112, 14.463], [0.749, 6.893, 14.684], [10.969, 2.703, 17.752], [5.923, 2.668, 16.032], [5.5, 9.921, 14.107], [1.596, 4.929, 12.736], [9.124, 2.142, 11.539], [5.698, 5.986, 16.077], [7.622, 5.15, 14.631], [8.842, 0.902, 16.029], [3.479, 6.38, 14.304], [9.072, 4.488, 15.707], [1.899, 5.259, 14.652], [5.9, 6.83, 13.545]]}, "run_times": ["melt and quench of 2 cells with the learned potential PET-MAD, 64 runs (169 atoms): 2,091 to 5,476 s each on 4 vCPUs (AMD EPYC, Intel Xeon).", "r²SCAN relaxation, 128 runs (169 atoms): 141 to 1,250 s each on 16 vCPUs (AMD EPYC, Intel Xeon).", "HSE06 single point, 4 runs (169 atoms): 439 to 1,078 s each on 16 vCPUs (AMD EPYC, Intel Xeon)."]}